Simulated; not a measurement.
{"formula": "CuSbS2", "space_group": "Pnma", "property": "the optical frequencies, with the atoms that move in each", "method": {"name": "lattice dynamics at Γ, starting from the crystal as relaxed in BLYP", "program": "our DFT code", "run_in": "BLYP", "as_run": ["Our DFT code calculated the vibrations at Γ by perturbation theory in BLYP, for the relaxed crystal."], "in_general": "The harmonic frequencies at the zone centre of the primitive cell are calculated in the ground state's own method and magnetic order, for a metal or an insulator. They leave out the longitudinal shift, anharmonicity and the rest of the zone, so they can't show that a crystal is stable. Against 15 or more crystals' measurements, r²SCAN's and HSE06's highest frequency was typically 2 or 3% off, more if soft. Our DFT code gives the force constants, or VASP the forces on displaced atoms, from which our own scripts take them. The scripts impose the crystal's symmetry and the acoustic sum rule, and find the modes."}, "notes": ["Our DFT code calculated the vibrations at Γ by perturbation theory in BLYP, for the relaxed crystal."], "values": {"lowest_optical_vibration_at_Γ_in_cm⁻¹": 26, "highest_vibration_at_Γ_without_the_longitudinal_shift_in_cm⁻¹": 306}, "structure": {"cell": {"a": 6.33, "b": 3.934, "c": 15.462}, "sites": [["Cu", "4c", 0.2633, 0.25, 0.1743], ["Sb", "4c", 0.2437, 0.25, 0.9228], ["S", "4c", 0.1357, 0.25, 0.3191], ["S", "4c", 0.3597, 0.25, 0.6046]], "relaxed_in": "BLYP", "starting_structure": "a measured one from the Crystallography Open Database"}, "notes_on_the_results": {"notes": ["Optical vibrations at Γ in cm⁻¹, each with the element that has the largest share of its kinetic energy: 26 (61% Sb), 31 (38% Cu), 32 (61% Sb), 38 (76% Sb), 43 (78% Sb), 44 (62% Sb), 60 (73% Cu), 61 (51% Sb), 62 (73% Cu), 63 (52% Cu), 65 (49% Cu), 65 (63% Cu), 71 (71% Cu), 82 (66% Sb), 90 (76% Sb), 103 (73% Cu), 110 (75% Cu), 114 (68% Cu), 116 (46% Cu), 116 (75% Cu), 119 (68% Cu), 138 (53% S), 144 (83% S), 150 (84% S), 150 (83% S), 176 (87% S), 178 (89% S), 182 (74% S), 200 (80% S), 204 (89% S), 208 (92% S), 208 (81% S), 208 (82% S), 210 (83% S), 213 (82% S), 241 (89% S), 243 (90% S), 256 (86% S), 259 (83% S), 276 (86% S), 276 (87% S), 300 (89% S), 301 (90% S), 305 (87% S), 306 (85% S). In a polar crystal these are the transverse frequencies.", "Each element's frequency in cm⁻¹, if one of its atoms moved in every primitive cell, all in step, with the other atoms held, as a root mean square over sites and directions: Cu 104, Sb 117 and S 213. That leaves out the forces between an atom and its own copies, the nearest 3.9 Å away, so an atom that moved alone could be far faster. The root mean square of all the frequencies at Γ, with the three acoustic ones as zero, is 169 cm⁻¹."]}, "run_times": {"this_calculation": ["Our DFT code, BLYP DFPT Γ-point phonons with their ground state, 2 runs (16 atoms): 2.5 min (100 k-points) and 25 min (420 k-points) on 16 vCPUs (AMD EPYC)."]}}